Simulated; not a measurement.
{"formula": "Rb3NaU2Se6", "space_group": "C2/m", "property": "Bader charges", "method": {"name": "r²SCAN+rVV10, with Bader's analysis of the density", "program": "our DFT code", "known_error": "In our tests on over 100 crystals, our DFT code's and VASP's mean charges of an element differed by 0.01 e in the median, and by about 0.3 e at most, in perchlorates, where our DFT code's match a calculation with all the electrons."}, "notes": ["A Bader charge is not an oxidation state: in a salt it's usually smaller, and in an alloy it also counts how the atoms share the space.", "Our own script averages the atoms' charges, and gives any maximum of the density on a bond between two like atoms of a non-metal or metalloid to those atoms.", "Electrons between the atoms, as in an electride, count as an atom's unless the density has a maximum there.", "The values leave out spin–orbit coupling.", "The remaining notes are on the crystal's structure and ground state.", "A partly filled 5f shell has several states in r²SCAN, and a calculation can end in one that is up to 0.1 eV per atom above the lowest, with another gap and another ranking of the magnetic orders.", "The ground state's moments on uranium are the spins alone, without the orbital moments that spin–orbit coupling brings. The real moments on uranium, and their order, may be quite different, or they may vanish.", "r²SCAN puts the filled 5f levels of uranium too high and the empty ones too low, which can close a gap, and then makes its magnetic order unreliable.", "The ground state's two gaps alone don't show whether spin–orbit coupling has inverted the bands.", "r²SCAN+rVV10 can give a metal moments that are too large, or that the real one lacks, and can choose the wrong order."], "caution": "The crystal's structure or ground state is in some doubt; see the notes after the results.", "structure": {"cell": {"a": 7.403, "b": 12.808, "c": 8.23, "beta": 107.27}, "sites": [["Rb", "2a", 0, 0, 0], ["Rb", "4g", 0, 0.3436, 0], ["Na", "2d", 0, 0.5, 0.5], ["U", "4h", 0, 0.1675, 0.5], ["Se", "4i", 0.2104, 0, 0.695], ["Se", "8j", 0.2453, 0.3214, 0.7006]], "relaxed_in": "r²SCAN+rVV10", "starting_structure": "a calculated one from the Alexandria database"}, "values": {"mean_charges_e": {"Rb": 0.79, "Na": 0.86, "U": 1.98, "Se": -1.2}, "mean_basin_volumes_Å3": {"Rb": 28.6, "Na": 9.9, "U": 21.2, "Se": 39.1}}, "ground_state": {"method": "r²SCAN+rVV10", "program": "our DFT code", "energy_above_hull_meV_per_atom": 0, "magnetic_order": "ferromagnetic"}, "notes_on_the_results": {"notes": ["The remaining notes are on the crystal's structure and ground state.", "The gap depends on the magnetic order: on the k-points of the final runs in r²SCAN+rVV10, an order with opposed spins at +18.9 meV per U has a gap of about 0.4 eV, where the given order has none.", "The ground state's bands, in r²SCAN+rVV10, touch or overlap only slightly, and that functional can close a real gap."]}, "run_times": {"this_property": ["Our DFT code, r²SCAN+rVV10 single point with Bader charges (12 atoms, 240 k-points, spin-polarised): 2.5 min on 16 vCPUs (Intel Xeon)."]}}